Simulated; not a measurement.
{"formula": "Cs2RbHg2F7", "space_group": "I4/mmm", "property": "electric field gradients and quadrupole couplings", "method": {"name": "r²SCAN", "program": "dft", "known_error": "These runs use's own PAW data, which differ from the ground state's."}, "notes": ["The gradients are for atoms at rest. Vzz is the tensor's principal value of largest size. A coupling is the size of eQVzz/h, for the isotope's tabulated quadrupole moment Q (Stone, IAEA, INDC(NDS)-0833, 2021). A site's number counts its element's sites in the structure's order.", "Spin–orbit coupling is left out, which can move the gradients at and beside Hg. In our tests it moved some heavy elements' by next to nothing, and Bi's in Bi₂Se₃ by over half.", "We haven't compared a gradient at Hg with measurement, so the known error doesn't cover it.", "The remaining notes are on the crystal's structure and ground state.", "The gap of a halide in r²SCAN is typically 25 to 35% too narrow, by our tests.", "With spin–orbit coupling a gap in r²SCAN is usually too narrow, so it needn't be nearer the real one than the gap without."], "structure": {"cell": {"a": 4.594, "c": 23.45}, "sites": [["Cs", "4e", 0, 0, 0.1822], ["Rb", "2a", 0, 0, 0], ["Hg", "4e", 0, 0, 0.4037], ["F", "2b", 0, 0, 0.5], ["F", "4e", 0, 0, 0.3076], ["F", "8g", 0, 0.5, 0.0914]], "relaxed_in": "r²SCAN", "starting_structure": "a calculated one from the Alexandria database"}, "values": {"sites": {"Cs": {"Vzz_1e21_V_per_m2": -3.78, "asymmetry": 0.0, "isotope": "133Cs", "quadrupole_coupling_size_MHz": 0.313, "highest_NQR_line_MHz": 0.067}, "Rb": {"Vzz_1e21_V_per_m2": 0.79, "asymmetry": 0.0, "isotope": "87Rb", "quadrupole_coupling_size_MHz": 2.54, "highest_NQR_line_MHz": 1.27}, "Hg": {"Vzz_1e21_V_per_m2": -6.64, "asymmetry": 0.0, "Vzz_axis": "along c (towards a neighbouring F)", "isotope": "201Hg", "quadrupole_coupling_size_MHz": 62.1, "highest_NQR_line_MHz": 31.1}, "F1": {"Vzz_1e21_V_per_m2": 12.4, "asymmetry": 0.0}, "F2": {"Vzz_1e21_V_per_m2": 7.65, "asymmetry": 0.0}, "F3": {"Vzz_1e21_V_per_m2": 10.6, "asymmetry": 0.03}}}, "ground_state": {"method": "r²SCAN", "program": "dft", "energy_above_hull_meV_per_atom": 7, "magnetic_order": "none"}, "run_times": {"this_property": ["r²SCAN single point with electric field gradients (12 atoms, 144 k-points): 20 s on 4 vCPUs (Intel Xeon)."]}}